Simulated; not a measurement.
{"formula": "CrAl", "space_group": "Fd-3m", "property": "orbital make-up of the electronic states", "method": {"name": "r²SCAN, with Löwdin's projections of the states", "program": "our DFT code", "known_error": "In our tests on 61 crystals, our DFT code and VASP agreed within 0.05 eV on a centre and 1 point on a share nine times in ten, but another choice of orbitals often changes a share by 10 to 60% of itself, and typically moves a centre by 0.1 eV, or by 0.3 for an early metal's d and 0.7 for a metal's p."}, "notes": ["Our DFT code projects the states on free atoms' orbitals, made orthogonal by Löwdin's method, and our own script averages over energy, so counts and shares are approximate.", "A shell's centre is the mean energy of the middle 80% of its filled states, over all its element's atoms, and its marks are the means around their 10% and 90% points. Its count includes its share of the bonds, so a formally empty shell has one too.", "Energies are from the valence-band top, and states are counted down to −17 eV. A shell may have gaps between its marks, so its centre is a mean and needn't be a level. Weight in a distant band can pull a mark far out, and the centre too.", "The shares of the highest filled and the lowest empty state are means over any states that are degenerate with them. Those within 0.3 eV can differ, since a flatter band nearby can outweigh that state.", "The rest of the states lies in shells that aren't named, such as most elements' outer s, or in no orbital, as between the atoms. Most metals' empty p shells aren't projected on, so their neighbours' counts and shares take in part of that weight.", "The remaining notes are on the crystal's structure and ground state.", "r²SCAN puts the magnetic metals Cr, Fe and Co too low in energy beside many of their compounds, so one that has been made can seem unstable, most of all where that element is among its competing phases.", "In an intermetallic compound, boride, carbide or silicide of a transition metal, the gap in r²SCAN can be too wide as well as too narrow.", "r²SCAN can choose the wrong magnetic order, or give one to a crystal that really has none."], "structure": {"origin_choice": 2, "cell": {"a": 6.039}, "sites": [["Cr", "8a", 0.125, 0.125, 0.125], ["Al", "8b", 0.375, 0.375, 0.375]], "relaxed_in": "r²SCAN", "starting_structure": "a calculated one from the Alexandria database"}, "values": {"filled_shells": {"Cr 3d": {"electrons_per_atom": 5.2, "centre_eV": -1.93, "lower_mark_eV": -4.0, "upper_mark_eV": -0.6}, "Al 3p": {"electrons_per_atom": 2.4, "centre_eV": -3.7, "lower_mark_eV": -7.3, "upper_mark_eV": -0.7}}, "shares_within_0.3_eV_of_the_valence_band_top_percent": {"Cr 3d": 66, "Al 3p": 23, "the rest": 11}, "shares_within_0.3_eV_of_the_conduction_band_bottom_percent": {"Cr 3d": 74, "Al 3p": 8, "the rest": 18}, "shares_of_the_highest_filled_state_percent": {"Cr 3d": 71, "Al 3p": 18, "the rest": 11}, "shares_of_the_lowest_empty_state_percent": {"Cr 3d": 80, "Al 3p": 2, "the rest": 19}}, "ground_state": {"method": "r²SCAN", "program": "our DFT code", "energy_above_hull_meV_per_atom": 65, "magnetic_order": "antiferromagnetic"}, "notes_on_the_results": {"notes": ["The remaining notes are on the crystal's structure and ground state.", "The crystal lies 65 meV per atom above another structure of this formula, one built by analogy with a form of MnAl, in space group Pm-3m."]}, "run_times": {"this_property": ["Our DFT code, r²SCAN single point with density of states (4 atoms, 9×9×9 k-mesh, 16×16×16 k-mesh for the density of states, spin-polarised): 29 s on 4 vCPUs (Intel Xeon)."]}}